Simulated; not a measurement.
{"material": "amorphous Ge₃₀P₁₀Se₄₂Te₁₈", "nominal_atomic_percent": {"Ge": 30.0, "P": 10.0, "Se": 42.0, "Te": 18.0}, "how_its_cells_were_made": "A learned potential (a NEP) cooled 6 melts of about 100 atoms (starting temperature 1200 K) at 0.7 K/ps, under 0.3 GPa, and another, PET-MAD, annealed them. VASP, in r²SCAN+rVV10 without spin, then relaxed each glass's atoms and volume at 0 K. The melts were cooled under a load, which was chosen to bring six trial glasses near their measured densities. So fast a quench leaves more disorder than a real glass has, and the composition may really crystallise or unmix.", "cell": "Number 1 of 6. One cell's values scatter about the glass's.", "atoms_in_the_cell": {"Ge": 30, "P": 10, "Se": 42, "Te": 18}, "structure": {"method": "A learned potential's quench, last relaxed in r²SCAN+rVV10 by our DFT code.", "cubic_cell_side_angstrom": 14.327, "positions_angstrom": {"Ge": [[6.11, 7.82, 13.15], [12.92, 13.34, 2.95], [8.63, 14.14, 8.78], [3.43, 9.51, 7.09], [9.14, 8.85, 2.69], [1.35, 5.9, 11.83], [10.09, 13.6, 5.8], [2.18, 4.66, 2.36], [7.47, 12.47, 3.14], [0.18, 10.68, 1.54], [8.27, 1.09, 1.17], [10.43, 7.45, 5.68], [13.2, 0.3, 11.52], [9.64, 6.35, 8.91], [5.55, 4.3, 2.17], [14.24, 3.91, 10.95], [11.04, 2.59, 9.6], [4.69, 12.09, 1.01], [2.99, 9.35, 3.44], [0.35, 8.23, 12.66], [2.66, 6.48, 5.58], [5.1, 9.99, 9.69], [9.11, 4.13, 1.51], [2.74, 1.13, 10.07], [11.53, 8.22, 11.43], [2.94, 4.43, 8.74], [3.28, 5.03, 13.17], [4.9, 13.16, 6.88], [13.39, 11.06, 10.49], [7.18, 9.77, 0.24]], "P": [[1.79, 14.18, 1.96], [1.6, 12.15, 2.76], [9.61, 6.89, 11.23], [5.62, 3.01, 14.3], [9.45, 5.58, 4.67], [0.42, 9.15, 10.48], [11.85, 5.52, 8.27], [6.15, 13.48, 8.97], [6.93, 4.23, 12.93], [14.04, 0.37, 1.32]], "Se": [[3.52, 6.17, 0.99], [3.09, 11.04, 8.89], [2.74, 6.49, 9.97], [7.04, 11.45, 9.49], [3.74, 10.89, 5.16], [1.49, 8.15, 6.79], [12.24, 11.48, 1.61], [0.31, 4.17, 0.98], [11.21, 10.6, 11.33], [9.97, 2.4, 0.13], [10.94, 9.22, 4.15], [12.55, 7.59, 13.5], [0.4, 12.82, 11.42], [11.33, 0.4, 4.07], [8.11, 12.23, 5.38], [5.31, 13.42, 2.97], [0.2, 2.06, 12.48], [7.65, 5.69, 0.3], [3.62, 2.9, 2.92], [7.04, 10.11, 2.83], [4.23, 7.39, 4.08], [4.44, 2.76, 9.44], [0.24, 12.59, 4.49], [6.38, 0.89, 14.05], [12.52, 6.62, 6.4], [13.19, 7.71, 9.75], [9.14, 8.23, 7.5], [11.83, 4.16, 11.22], [5.33, 5.4, 11.82], [0.97, 5.4, 4.3], [11.53, 14.16, 13.17], [9.11, 13.23, 1.6], [4.11, 5.07, 6.77], [6.49, 12.0, 13.8], [11.13, 3.54, 7.41], [12.32, 0.61, 9.34], [3.57, 2.67, 13.47], [5.32, 8.35, 7.96], [9.61, 9.35, 0.45], [9.03, 1.18, 6.73], [1.14, 10.22, 13.73], [4.07, 9.77, 1.33]], "Te": [[13.6, 2.48, 2.59], [2.76, 13.34, 14.11], [4.23, 9.36, 12.02], [13.52, 11.7, 7.94], [7.62, 2.64, 3.21], [0.49, 8.59, 3.01], [5.46, 1.33, 5.91], [2.71, 1.62, 5.72], [10.97, 11.45, 7.07], [9.46, 13.78, 11.8], [8.57, 2.09, 10.42], [0.57, 3.4, 8.45], [2.45, 13.99, 7.68], [7.71, 4.65, 8.82], [4.77, 13.93, 11.0], [7.65, 6.88, 3.63], [11.05, 5.33, 2.76], [7.89, 8.7, 11.31]]}}, "density": {"method": "The volume that VASP's r²SCAN+rVV10 gave after the learned potential's quench.", "known_error": "It was about 4% under the measured density in 32 chalcogenide glasses and films.", "g_per_cm3": 4.57}, "thermal_conductivity": {"method": "Calculated by the harmonic theory of Allen and Feldman, in r²SCAN+rVV10 without spin, by our plane-wave PAW DFT code. That relaxed the cell's atoms again at its volume, to 0.003 eV/Å, and found its force constants by perturbation theory, at 300 eV and Γ. They were interpolated to 4×4×4 wavevectors. The long-ranged forces of the Born charges are left out in this cell, where the filled and empty levels at that k-point, which may be a defect's, lie within 0.5 eV, and the levels there are smeared by 0.05 eV. A mode's diffusivity sums its couplings to the others by the heat flux, and we gave that sum's delta function a Gaussian's standard deviation of 0.41 meV, which is four spacings of the lower half of the modes. The modes have Bose–Einstein statistics, and the structure is frozen at every temperature. Anharmonicity, the long free paths of sound waves, any electrons' heat and a film's interfaces are left out.", "known_error": "It usually reads low, and it failed its check on changes. For about 35 chalcogenide glasses and films at room temperature, it gave a median of about 0.75 of the measured value, and 0.6 to 1.15 for eight in ten. Most bulk selenides read about 0.7, as did Ge₂Sb₂Te₅, the best-measured film, while one laboratory's films and two Te-rich glasses mostly read high. It followed the changes among bulk Ge–Ga–Se glasses, but among like tellurides it did worse than assuming none. Other temperatures are unchecked, and many such glasses soften or crystallise below 600 K.", "at_300_k_w_per_m_k": 0.142, "along_x_y_and_z_at_300_k_w_per_m_k": [0.122, 0.17, 0.134], "by_temperature_w_per_m_k": {"100 K": 0.129, "150 K": 0.136, "200 K": 0.139, "250 K": 0.141, "300 K": 0.142, "400 K": 0.143, "500 K": 0.143, "600 K": 0.143}}, "run_times": ["r²SCAN+rVV10 relaxation, perturbation theory and Allen–Feldman sums in our DFT code (100 atoms): 868 s on 16 vCPUs (AMD EPYC)."]}